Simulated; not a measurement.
{"formula": "KClO3", "space_group": "P2_1/m", "property": "refractive index and optical absorption", "method": {"name": "r²SCAN by independent particles, moved to HSE06's gap, without excitons, local fields, phonons or spin–orbit coupling", "program": "dft", "known_error": "In our tests on 54 crystals with direct gaps over 1.2 eV, it missed the refractive index measured below the gap by 3% on average, while Abbe numbers were about a quarter too high, and absorption near the edge was often only half the measured."}, "notes": ["Local fields, which are strong in a molecule or a molecular ion, would lower the index most along its bonds, and can halve the birefringence.", "The onsets share the error of HSE06's gap. In our tests on 19 crystals other than halides to which it gave over 6 eV, HSE06 missed the measured gap, mostly an edge of absorption, by 0.65 eV on average, and was usually too narrow.", "Coordinates of k are in the reciprocal axes of the conventional cell.", "The remaining notes are on the crystal's structure and ground state.", "The gap in r²SCAN is typically 20 to 30% too narrow, by our tests."], "structure": {"cell": {"a": 4.657, "b": 5.57, "c": 6.904, "beta": 107.95}, "sites": [["K", "2e", 0.1481, 0.25, 0.2896], ["Cl", "2e", 0.4469, 0.25, 0.8259], ["O", "2e", 0.7829, 0.25, 0.8808], ["O", "4f", 0.3385, 0.0351, 0.6949]], "relaxed_in": "r²SCAN", "starting_structure": "a measured one from the Crystallography Open Database"}, "values": {"refractive_index_at_long_wavelengths": 1.57, "electronic_permittivity": 2.47, "refractive_index_at_589_nm": 1.59, "refractive_index_at_589_nm_by_polarisation": {"at 19° from c": 1.46, "along b": 1.64, "at 36° from a": 1.65}, "birefringence_at_long_wavelengths": 0.177, "birefringence_at_589_nm": 0.186, "abbe_number": 58, "onset_of_direct_absorption_at_1_per_μm_eV": 7.19, "onset_above_band_gap_eV": 0.01, "onset_of_direct_absorption_at_10_per_μm_eV": 7.38, "direct_absorption_at_589_nm_per_μm": 0, "efficiency_of_an_ideal_solar_cell_0.5_μm_thick_by_direct_absorption_percent": 0.0}, "measured": ["Measured: refractive index 1.409 (monoclinic, at 589 nm, lower of two listed indices).", "Measured: size of the birefringence 0.115 (at 589 nm)."], "ground_state": {"method": "r²SCAN", "program": "dft", "energy_above_hull_meV_per_atom": 105, "magnetic_order": "none"}, "notes_on_the_results": {"notes": ["Every transition is moved up by 1.23 eV, which makes the least direct gap 7.19 eV, as in HSE06. That is also its band gap, to within 0.02 eV.", "The transition across r²SCAN's least direct gap, at a point near k = (0.5, 0.28, −0.49), is weak: its Kane energy 2|p|²/m is 0.46 eV, as a mean over polarisations. The first transition at that point whose mean Kane energy is 1 eV or more lies 0.53 eV higher.", "Some polarisation reaches 1 per μm at 7.19 eV, and at 7.44 eV all of them do, a spread of 0.25 eV. The first polarisation lies at 37° from a and the last at 17° from c, 89° apart.", "Up to 14 eV, the mean ε₂, smoothed, has peaks of 2.7 at 7.9 eV and 3.3 at 10.8 eV."]}, "run_times": {"this_property": ["HSE06 single point with band energies (10 atoms, 36 k-points, bands at 9 k-points): 12 s on 16 vCPUs (AMD EPYC).", "r²SCAN single point with independent-particle optics, 2 runs (10 atoms, 96 k-points): 12 s (1 k-point for the optics, 24 empty bands) and 3.2 min (38 empty bands) on 4 vCPUs (AMD EPYC).", "Together these used 17 vCPU-minutes."]}}